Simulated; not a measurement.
{"formula": "BiMoO4", "space_group": "Cmcm", "property": "band gap", "method": {"name": "HSE06, without phonons or spin–orbit coupling", "program": "dft", "known_error": "In our tests HSE06 left no gap in two magnets that are measured to have one of about 1 eV or more."}, "notes": ["The calculation keeps the crystal's symmetry, so it could miss a gap that needs orbitals or charges to order, or atoms to pair.", "Spin–orbit coupling, which is left out, can open a gap in a partly filled 4d or 5d shell.", "An atomic sphere holds only a third to three quarters of a 4d or 5d ion's spin.", "The remaining notes are on the crystal's structure and ground state.", "r²SCAN+U can choose the wrong magnetic order, or give one to a crystal that really has none.", "A U can give moments to a compound with one d electron that really has none, as it does the metal SrVO₃, and VO₂, whose ions really pair."], "caution": "Some of these results are doubtful; see the notes after them.", "structure": {"cell": {"a": 3.87, "b": 15.139, "c": 5.595}, "sites": [["Bi", "4c", 0, 0.3076, 0.25], ["Mo", "4c", 0, 0.0834, 0.25], ["O", "4a", 0, 0, 0], ["O", "4c", 0, 0.5907, 0.25], ["O", "8f", 0, 0.1877, 0.0149]], "relaxed_in": "r²SCAN+U (U = 2.7 eV on Mo)", "starting_structure": "a calculated one from the Alexandria database"}, "values": {"band_gap_eV": 0.0, "sizes_of_the_largest_moments_within_atomic_spheres_μB": {"Mo": 0.15}}, "ground_state": {"method": "r²SCAN+U", "program": "dft", "energy_above_hull_meV_per_atom": 42, "band_gap_eV": 0.0, "band_gap_with_spin_orbit_eV": 0.0, "magnetic_order": "ferromagnetic", "kind_of_order_is_decided_in_this_method": false}, "notes_on_the_results": {"notes": ["Neither spin has a gap at the Fermi level in HSE06.", "The moments change markedly in HSE06: one on Mo is 0.15 μB, against 0.64 μB in r²SCAN+U.", "HSE06's run for the gap ends with other moments than the ground state's: the net moment per formula unit goes from 1.00 to 0.27 μB.", "The remaining notes are on the crystal's structure and ground state.", "The magnetic order is undecided, since the lowest states are too close to rank with confidence.", "The crystal comes out as a metal with its U, which suits insulators: a U favours moments, and an order of charges or orbitals that would open a gap can be missed."]}, "run_times": {"this_property": ["HSE06 single point with band energies, 2 runs (12 atoms, 135 k-points, bands at 9 k-points, spin-polarised): 4.3 to 6.8 min each on 16 vCPUs (AMD EPYC).", "PBEsol+U single point, 4 runs (12 atoms, 36 k-points, spin-polarised): 6 to 9 s each on 4 vCPUs (AMD EPYC), summing to 29 s.", "PBEsol+U search for the lowest filling of the orbitals (12 atoms, 36 k-points, spin-polarised, light settings): 40 s on 4 vCPUs (AMD EPYC).", "Together these used 3.0 vCPU-hours."]}}